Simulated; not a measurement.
{"formula": "Ca2ScHfSb4", "space_group": "P2/m", "property": "Bader charges", "method": {"name": "r²SCAN+rVV10, with Bader's analysis of the density", "program": "our DFT code", "known_error": "In our tests on over 100 crystals, our DFT code's and VASP's mean charges of an element differed by 0.01 e in the median, and by about 0.3 e at most, in perchlorates, where our DFT code's match a calculation with all the electrons."}, "notes": ["A Bader charge is not an oxidation state: in a salt it's usually smaller, and in an alloy it also counts how the atoms share the space.", "Our own script averages the atoms' charges, and gives any maximum of the density on a bond between two like atoms of a non-metal or metalloid to those atoms.", "Electrons between the atoms, as in an electride, count as an atom's unless the density has a maximum there.", "The values leave out spin–orbit coupling."], "structure": {"cell": {"a": 7.309, "b": 4.216, "c": 7.651, "beta": 108.48}, "sites": [["Ca", "1a", 0, 0, 0], ["Ca", "1e", 0.5, 0.5, 0], ["Sc", "1f", 0, 0.5, 0.5], ["Hf", "1g", 0.5, 0, 0.5], ["Sb", "2m", 0.2443, 0, 0.7244], ["Sb", "2n", 0.2614, 0.5, 0.2762]], "relaxed_in": "r²SCAN+rVV10", "starting_structure": "a calculated one from the Alexandria database"}, "values": {"mean_charges_e": {"Ca": 1.4, "Sc": 1.58, "Hf": 1.64, "Sb": -1.5}, "mean_basin_volumes_Å3": {"Ca": 14.7, "Sc": 12.3, "Hf": 16.2, "Sb": 41.4}}, "ground_state": {"method": "r²SCAN+rVV10", "program": "our DFT code", "energy_above_hull_meV_per_atom": 19, "magnetic_order": "none"}, "run_times": {"this_property": ["Our DFT code, r²SCAN+rVV10 single point with Bader charges (8 atoms, 384 k-points): 16 s on 16 vCPUs (AMD EPYC)."]}}